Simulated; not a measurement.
{"formula": "ScV2Al20", "space_group": "Fd-3m", "property": "dilute substitutional solute", "of": {"solute": "Sn"}, "method": {"name": "r²SCAN supercell, relaxed in a fixed cell and corrected for its strain", "program": "dft", "known_error": "In pure non-magnetic metals, plain r²SCAN missed 22 measured heats of solution by 0.13 eV on average and up to 0.5, 32 changes of volume by 0.6 Å³ and up to 3.8, with transition metals' the worst, and 18 bindings with a vacancy by 0.07 eV and up to 0.2, and all three heats at saturation were 0.3 to 0.7 eV too high; no compound was checked."}, "notes": ["One atom of Sn took the place of one of Al or Sc or V in a supercell of 92 atoms that repeats every 10.1 Å, and the atoms were relaxed in the fixed cell. Each of five unlike sites was calculated.", "An element's sites are numbered in the order in which the structure lists them."], "structure": {"origin_choice": 2, "cell": {"a": 14.323}, "sites": [["Sc", "8a", 0.125, 0.125, 0.125], ["V", "16d", 0.5, 0.5, 0.5], ["Al", "16c", 0, 0, 0], ["Al", "48f", 0.4862, 0.125, 0.125], ["Al", "96g", 0.0594, 0.0594, 0.3244]], "relaxed_in": "r²SCAN", "starting_structure": "a measured one from the Crystallography Open Database"}, "values": {"replaces": "Al", "site": ["Al", "16c", 0, 0, 0], "heat_of_solution_from_its_element_eV": 0.44, "chemical_potential_of_the_replaced_atom_for_that_heat_from_its_element_eV": 0.0, "heat_of_solution_at_saturation_eV": 0.44, "change_of_volume_Å3_per_solute_atom": 8.0}, "ground_state": {"method": "r²SCAN", "program": "dft", "energy_above_hull_meV_per_atom": 17, "magnetic_order": "none"}, "notes_on_the_results": {"notes": ["Its heat of solution on Al1 is 0.44 eV, counted from grey Sn (space group Fd-3m). That is for the growth of the host that favours the solute most, with a chemical potential, counted from the element at 0 K, of 0.00 eV for Al, in equilibrium with elemental Al. The heat would be 0.89 eV on Sc, 1.03 eV on Al3, 1.74 eV on Al2 and 4.23 eV on V, in the growth that favours each. None of the compounds of Sn that were calculated would form first in that growth, so the heat at saturation is the same. The higher the heat at saturation, the less dissolves. r²SCAN puts grey tin about 0.1 eV too low beside the metal, which raises a heat that is counted from it.", "With the Sn on Al1, relaxing moves the nearest atoms: 12 Al by 0.06 Å outwards; 2 Sc by 0.11 Å outwards. The Sn stays on the site, and as nearest neighbours has 12 Al at 3.11 Å and 2 Sc at 3.21 Å. By the cell's stress and the host's bulk modulus, each atom of Sn would swell the crystal by 8.0 Å³, or 50% of a mean atom's volume. This state has no moments, and no run started with one on the solute.", "On Sc the Sn would change the volume by +7.8 Å³, and has 16 Al at 3.11 to 3.16 Å. On Al3 it would change the volume by +9.0 Å³, and has 10 Al at 2.71 to 3.14 Å, 1 V at 2.91 Å and 1 Sc at 3.17 Å. On Al2 it would change the volume by +10.7 Å³, and has 2 V at 2.58 Å and 10 Al at 2.73 to 2.92 Å. On V it would change the volume by +24.3 Å³, and has 12 Al at 2.62 to 2.92 Å.", "No site between the atoms was calculated. Each cell was relaxed again after the Sn had been pushed 0.3 Å off its place, so that no symmetry could hold it. That gained no more than 0.02 eV. A lower form may still have been missed. Zero-point motion and the entropy of vibrations are left out."]}, "run_times": {"this_property": ["Choice of a supercell: 2 s on 16 vCPUs (AMD EPYC).", "r²SCAN single point, 13 runs: from 14 s (46 atoms, 192 k-points) to 2.6 min (92 atoms, 96 k-points) on 16 vCPUs, summing to 13 min.", "r²SCAN relaxation in a fixed cell, 15 runs (92 atoms, 18 k-points): from 19 s (4 steps) to 86 s (5 steps) on 16 vCPUs, summing to 12 min.", "Together these used 6.6 vCPU-hours.", "Its runs, timed or not, include those on the perfect crystal, but not any shared ones behind its elements' energies and its competing phases."]}}